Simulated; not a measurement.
{"formula": "Y2Mn2C3", "space_group": "C2/m", "property": "magnetic ground state among collinear orders", "method": {"name": "r²SCAN", "program": "dft", "known_error": "On metals of V to Ni other than oxides and halides in our tests, it told rightly whether a magnet has a net moment or is an antiferromagnet in 82 of 96, made strong magnets' net moments 14% too large on average, and gave moments to 13 of 22 that have no magnetic order. Its competing phases and elements may have used any of our builds. Put on one zero, their energies agreed within 0.13 meV per atom in nine of ten, but about one magnetic run in fifty ended in another state."}, "notes": ["The moments are spins alone, and a site's is that within a sphere whose radius is about 0.4 of its atom's shortest bond.", "A label such as C2 counts that element's sites, in the structure's order.", "Plain r²SCAN's moments in the antiferromagnetic metals that we tested were about right where the measured ones are large, but 1 to 2 μB too high where those are about 2 μB or less. Plain r²SCAN also gives moments, small or large, to many metals that have no magnetic order."], "caution": "Some of these results are doubtful; see the notes after them.", "values": {"magnetic_order": "antiferromagnetic", "kind_of_order_is_decided_in_this_method": true, "net_moment_μB_per_formula_unit": 0.0, "site_moments_μB": {"Mn": [1.54, -1.54], "C2": [0.08, -0.08]}, "list_of_orders": [{"order": "the ground state's order (spins opposed in all of the Mn–Mn pairs at 2.48 Å, all at 3.66 Å and all at 4.97 Å)", "energy_meV_per_magnetic_atom": -102}, {"order": "spins opposed in none of the Mn–Mn pairs at 2.48 Å, all at 3.66 Å and half at 4.97 Å (1.1 μB on Mn)", "energy_meV_per_magnetic_atom": -36}, {"order": "spins opposed in all of the Mn–Mn pairs at 2.48 Å, none at 3.66 Å and none at 4.97 Å", "energy_meV_per_magnetic_atom": -11.7}, {"order": "spins opposed in none of the Mn–Mn pairs at 2.48 Å, none at 3.66 Å and half at 4.97 Å (0.8 μB on Mn)", "energy_meV_per_magnetic_atom": -3.6}, {"order": "parallel spins (0.8 μB on Mn)", "energy_meV_per_magnetic_atom": 0}]}, "structure": {"cell": {"a": 10.329, "b": 3.363, "c": 6.19, "beta": 123.27}, "sites": [["Y", "4i", 0.4265, 0, 0.6664], ["Mn", "4i", 0.1995, 0, 0.0826], ["C", "2a", 0, 0, 0], ["C", "4i", 0.1922, 0, 0.7433]], "relaxed_in": "r²SCAN", "starting_structure": "a calculated one from the Open Quantum Materials Database"}, "ground_state": {"method": "r²SCAN", "program": "dft", "energy_above_hull_meV_per_atom": 59}, "notes_on_the_results": {"notes": ["By their coarse meshes of k-points, the list's energies can be several meV off.", "Another structure of this formula, one built by analogy with a form of Y₂Cr₂C₃, in space group C2/m too but with its atoms arranged differently, lies 31 meV per atom below the crystal.", "Spins are opposed in all of the Mn–Mn pairs at 2.48 Å and in none at 3.36 Å. The spins form alternating (1 0 −1) layers, 1.4 to 1.6 Å apart.", "This is the lowest state found from 25 collinear starts. The list's distances and energies, per Mn, are from rougher runs with fewer k-points, on one structure close to the final one. With the two compared states relaxed and with the full k-points, this state lies 76 meV per Mn below parallel spins. The list leaves out further states, from +15.3 up."]}}